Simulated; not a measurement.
{"material": "amorphous SiO₂/largely crystalline HfO₂ with an oxide layer of 75% Li and 25% V", "family": "dipole layers between amorphous silica and largely crystalline hafnia", "design": {"dopant": "V", "codopant": "Li", "share": 75}, "added_cations_1e14_per_cm2": {"Li": 5.44, "V": 1.81}, "method": "Learned potentials made this structure. NEP89 quenched the two films, and PET-MAD relaxed them, and then, with every mass set to 25 u, melted the middle of the stack at 5000 K, held it at 3200 K for 4.5 ps, cooled it to 1400 K in 9 ps and then to 100 K, and relaxed it. r²SCAN at 500 eV (PAW, Γ point, dipole correction) then relaxed it for up to 12 steps, towards 0.12 eV/Å. Atoms tagged 0 stayed where the potentials put them, and those tagged 2 moved as one body. The undoped stacks' and crystalline oxides' values were calculated beforehand in the DFT code, with the same PAW files. A threshold shift is the vacuum step of a blank, which is the same stack with a layer of HfO₂, less this stack's.", "check_against_measurements": "This method missed its check: for six elements, differences between mean shifts were 0.32 V off, where 0.25 was allowed and predicting no change gives 0.44. That supports a large change's direction, and not its size. The other quantities are unchecked. No measured shift was compared for Li. No measured shift was compared for V.", "limits": "There is no silicon channel, gate metal or fixed charge, and the layer was put at the interface by hand. The potentials have no explicit long-range electrostatics. PET-MAD's energies favour large dipoles more than r²SCAN's do, so it probably exaggerates differences between layers. The slab's free faces can set its gap. The melt's height is fixed by an assumed volume for each oxide, which the added thickness mostly repeats.", "note": "This is one small glass. Its step scatters from glass to glass by 0.6 to 1.2 V, depending on the layer, so only the mean of many is a prediction. A state's shares are as the DFT code divides it among the atoms, and another division would give other shares.", "zero_of_the_shifts": "The blank only adds HfO₂ to HfO₂, which should shift nothing, yet its vacuum step lies 0.26 ± 0.05 V from that of the stack with no layer, for an unknown cause. So the zero of these shifts is unsure by about that much, and those from the blank were mostly more negative than the measured ones.", "threshold_shift_of_all_cells_V": {"mean": -0.813, "standard_error": 0.087, "cells": 126, "mean_from_the_stack_with_no_layer": -0.547}, "r2SCAN": {"vacuum_step_hafnia_less_silica_eV": -1.528, "slab_gap_eV": 2.951, "highest_filled_state_shares": {"O": 0.95, "Si": 0.0, "Hf": 0.05, "V": 0.0, "Li": 0.0}, "lowest_empty_state_shares": {"O": 0.23, "Si": 0.01, "Hf": 0.03, "V": 0.74, "Li": 0.0}, "threshold_shift_V": 0.552, "largest_force_left_eV_per_angstrom": 0.103, "dopants": {"Li": {"effective_coordination_number": 3.61, "oxygen_bond_angstrom": 1.971, "share_of_its_oxygens_on_Si": 0.25, "share_of_its_oxygens_on_Hf": 0.85}, "V": {"effective_coordination_number": 3.93, "oxygen_bond_angstrom": 1.735, "share_of_its_oxygens_on_Si": 0.33, "share_of_its_oxygens_on_Hf": 0.56}}, "Si_O_Si_bridges": 43, "oxygens_on_one_Si": 10, "O_O_bonds": 0}, "structure_from_the_learned_potentials": {"cell_angstrom": [10.5, 10.5, 28.0], "elements": "O O O O O O Si O Si Si Si O O O O O Si Si Si O O O O O O Si Si Si O O O Si O O O O Si O O O O Si O O O O Si Si O O Si Si O O Si O O O O O Si Si Si Si O O O Si O O O Si O O Hf O O Hf O Hf O O O Hf O Hf O O O O Hf O Hf Hf Hf Hf O O O O O O Hf O O O Hf O Hf O O O O Hf O O Hf Hf O O O Hf O O Hf O Hf O O O Hf Hf O O O Hf Hf O O O O Hf O O V Li Li Li O O O O V Li O Li O O O Li", "tags": "1011100110110100010100100110001000010111100100001000111100111110010101012111221222212211122121112112112221111211222212122112211221112212211122211111111111111111", "positions_angstrom": [[8.193, 2.667, 9.694], [5.072, 6.774, 6.339], [5.882, 5.594, 9.468], [7.535, 4.126, 11.856], [2.077, 8.172, 11.499], [7.881, 7.636, 6.001], [1.552, 8.604, 6.344], [6.317, 7.971, 10.771], [4.278, 5.395, 9.598], [4.148, 9.952, 6.176], [8.896, 0.235, 12.726], [3.843, 6.719, 10.411], [2.979, 3.093, 6.246], [8.047, 0.279, 14.093], [3.766, 5.393, 8.068], [9.77, 1.144, 8.433], [4.413, 2.364, 6.477], [6.798, 8.95, 11.948], [8.202, 1.289, 8.837], [3.77, 4.097, 10.428], [1.189, 4.68, 7.828], [5.832, 3.13, 6.169], [0.2, 8.859, 15.236], [2.469, 7.542, 7.208], [9.342, 5.638, 5.28], [3.063, 6.921, 11.818], [5.723, 0.681, 10.562], [9.357, 4.074, 5.727], [6.7, 7.83, 8.193], [0.802, 9.751, 7.207], [1.205, 6.927, 9.327], [0.252, 5.694, 8.689], [4.373, 0.968, 5.629], [9.897, 6.681, 7.688], [2.63, 5.498, 5.745], [8.152, 6.436, 10.035], [3.447, 0.871, 8.63], [6.069, 2.152, 11.146], [0.729, 9.697, 9.727], [2.213, 0.212, 14.471], [10.089, 7.683, 11.096], [7.42, 2.819, 6.449], [1.883, 1.278, 8.447], [4.521, 4.069, 12.953], [0.444, 3.66, 5.639], [4.423, 2.023, 8.066], [1.805, 4.212, 6.371], [0.62, 0.262, 8.447], [8.313, 9.555, 11.794], [3.784, 10.035, 7.769], [9.432, 7.019, 6.148], [6.34, 7.835, 6.615], [5.774, 10.204, 11.847], [10.164, 5.069, 10.055], [6.73, 6.968, 9.58], [4.052, 7.233, 13.051], [8.34, 2.939, 5.041], [7.462, 1.465, 7.382], [6.672, 8.29, 13.394], [4.172, 0.598, 10.068], [3.176, 4.026, 11.978], [9.416, 6.222, 10.985], [5.119, 3.606, 14.385], [3.541, 6.37, 6.794], [8.438, 3.956, 7.125], [7.063, 0.334, 9.593], [2.795, 9.296, 5.471], [7.6, 2.676, 11.193], [5.598, 9.187, 6.051], [10.48, 0.228, 13.079], [0.24, 7.899, 5.604], [0.928, 8.173, 10.34], [7.675, 3.177, 20.941], [0.688, 3.375, 17.798], [10.194, 8.623, 17.205], [6.717, 3.264, 14.258], [7.674, 10.178, 20.941], [3.836, 1.423, 21.438], [9.022, 10.256, 17.292], [1.171, 6.672, 22.533], [7.718, 1.425, 22.898], [10.203, 6.674, 21.139], [10.202, 3.174, 21.141], [7.775, 10.243, 18.837], [2.466, 4.923, 22.909], [1.171, 3.172, 22.534], [7.262, 5.824, 14.27], [1.137, 0.047, 16.913], [8.929, 8.484, 19.316], [7.718, 4.925, 22.896], [6.426, 3.172, 22.528], [3.745, 8.653, 19.318], [9.088, 4.923, 21.426], [7.684, 3.1, 18.729], [2.272, 3.013, 18.859], [7.78, 6.82, 18.682], [0.025, 1.423, 22.954], [8.438, 4.931, 19.184], [3.422, 6.667, 17.323], [5.279, 1.422, 22.959], [5.411, 8.241, 15.69], [10.181, 1.437, 15.415], [1.172, 10.172, 22.534], [0.024, 4.924, 22.955], [2.425, 6.676, 20.952], [4.426, 2.292, 15.012], [8.068, 1.993, 15.179], [5.953, 6.33, 17.911], [10.348, 1.597, 17.534], [10.201, 10.172, 21.142], [5.934, 3.488, 17.824], [3.754, 1.458, 19.295], [4.949, 10.173, 21.146], [6.425, 6.672, 22.527], [2.466, 1.426, 22.91], [5.278, 8.422, 22.959], [4.461, 4.967, 17.403], [9.088, 1.423, 21.426], [1.19, 1.248, 19.104], [2.423, 3.177, 20.95], [7.676, 6.676, 20.941], [4.774, 8.123, 17.571], [8.951, 7.084, 17.141], [2.466, 8.425, 22.908], [3.838, 8.422, 21.436], [6.452, 8.773, 18.547], [5.52, 6.913, 14.29], [5.278, 4.922, 22.959], [7.718, 8.424, 22.895], [6.541, 0.997, 16.043], [4.905, 1.562, 16.97], [2.317, 10.123, 18.651], [0.024, 8.421, 22.956], [4.949, 3.172, 21.146], [4.912, 4.984, 15.317], [6.425, 10.171, 22.528], [9.089, 8.422, 21.425], [8.575, 2.689, 17.019], [8.968, 1.506, 19.282], [3.669, 4.624, 19.294], [4.95, 6.672, 21.144], [3.836, 4.922, 21.437], [2.423, 10.179, 20.952], [1.195, 8.456, 18.473], [0.666, 10.488, 14.852], [3.179, 1.634, 13.674], [4.972, 2.936, 19.35], [2.365, 7.045, 19.028], [2.381, 5.466, 12.163], [3.463, 3.111, 17.225], [4.046, 10.23, 17.336], [9.167, 3.658, 14.249], [8.185, 4.707, 13.407], [6.621, 9.735, 14.896], [8.656, 1.71, 12.014], [0.618, 2.122, 12.509], [6.356, 1.209, 18.753], [2.323, 2.751, 12.368], [9.31, 5.751, 12.522], [5.038, 10.344, 19.275]]}, "structure_after_r2SCAN": {"cell_angstrom": [10.5, 10.5, 28.0], "elements": "O O O O O O Si O Si Si Si O O O O O Si Si Si O O O O O O Si Si Si O O O Si O O O O Si O O O O Si O O O O Si Si O O Si Si O O Si O O O O O Si Si Si Si O O O Si O O O Si O O Hf O O Hf O Hf O O O Hf O Hf O O O O Hf O Hf Hf Hf Hf O O O O O O Hf O O O Hf O Hf O O O O Hf O O Hf Hf O O O Hf O O Hf O Hf O O O Hf Hf O O O Hf Hf O O O O Hf O O V Li Li Li O O O O V Li O Li O O O Li", "tags": "1011100110110100010100100110001000010111100100001000111100111110010101012111221222212211122121112112112221111211222212122112211221112212211122211111111111111111", "positions_angstrom": [[8.162, 2.685, 9.68], [5.072, 6.774, 6.339], [5.821, 5.661, 9.53], [7.351, 4.183, 11.855], [1.993, 8.276, 11.483], [7.881, 7.636, 6.001], [1.552, 8.604, 6.344], [6.452, 7.972, 10.865], [4.218, 5.476, 9.626], [4.148, 9.952, 6.176], [8.72, 0.442, 12.896], [3.799, 6.823, 10.421], [2.979, 3.093, 6.246], [7.758, 0.584, 14.184], [3.766, 5.393, 8.068], [9.77, 1.144, 8.433], [4.413, 2.364, 6.477], [6.782, 9.024, 12.041], [8.202, 1.289, 8.837], [3.664, 4.205, 10.47], [1.189, 4.68, 7.828], [5.832, 3.13, 6.169], [-0.098, 9.202, 15.49], [2.469, 7.542, 7.208], [9.342, 5.638, 5.28], [2.983, 7.039, 11.812], [5.702, 0.694, 10.532], [9.357, 4.074, 5.727], [6.7, 7.83, 8.193], [0.802, 9.751, 7.207], [1.185, 6.948, 9.328], [0.252, 5.694, 8.689], [4.373, 0.968, 5.629], [9.897, 6.681, 7.688], [2.63, 5.498, 5.745], [8.152, 6.374, 9.931], [3.447, 0.871, 8.63], [5.995, 2.186, 11.07], [0.668, 9.718, 9.72], [1.966, 0.532, 14.735], [10.006, 7.708, 11.05], [7.42, 2.819, 6.449], [1.883, 1.278, 8.447], [4.293, 4.262, 13.03], [0.444, 3.66, 5.639], [4.423, 2.023, 8.066], [1.805, 4.212, 6.371], [0.62, 0.262, 8.447], [8.286, 9.666, 12.006], [3.784, 10.035, 7.769], [9.432, 7.019, 6.148], [6.34, 7.835, 6.615], [5.735, 10.238, 11.819], [10.184, 5.075, 10.072], [6.732, 6.994, 9.603], [3.935, 7.375, 13.068], [8.34, 2.939, 5.041], [7.462, 1.465, 7.382], [6.512, 8.503, 13.527], [4.147, 0.579, 10.061], [3.005, 4.172, 11.994], [9.371, 6.226, 10.951], [4.851, 3.902, 14.497], [3.541, 6.37, 6.794], [8.438, 3.956, 7.125], [7.064, 0.331, 9.595], [2.795, 9.296, 5.471], [7.507, 2.751, 11.158], [5.598, 9.187, 6.051], [10.28, 0.491, 13.326], [0.24, 7.899, 5.604], [0.861, 8.198, 10.322], [7.233, 3.585, 21.094], [0.288, 3.774, 17.955], [9.778, 8.971, 17.413], [6.43, 3.511, 14.358], [7.232, 10.586, 21.094], [3.394, 1.831, 21.591], [8.645, 10.634, 17.457], [0.729, 7.08, 22.686], [7.277, 1.833, 23.051], [9.761, 7.082, 21.292], [9.76, 3.582, 21.294], [7.367, 10.633, 18.98], [2.024, 5.331, 23.062], [0.729, 3.58, 22.686], [7.006, 6.022, 14.188], [0.791, 0.453, 17.106], [8.512, 8.885, 19.469], [7.276, 5.333, 23.049], [5.984, 3.58, 22.681], [3.347, 9.031, 19.454], [8.646, 5.332, 21.578], [7.289, 3.505, 18.858], [1.882, 3.409, 19.001], [7.339, 7.22, 18.845], [-0.417, 1.831, 23.107], [8.012, 5.334, 19.344], [3.033, 7.053, 17.414], [4.837, 1.83, 23.112], [5.094, 8.535, 15.788], [9.841, 1.755, 15.601], [0.73, 10.58, 22.687], [-0.418, 5.332, 23.108], [1.983, 7.084, 21.105], [4.113, 2.638, 15.169], [7.745, 2.27, 15.323], [5.536, 6.712, 18.053], [9.962, 1.991, 17.708], [9.759, 10.58, 21.295], [5.542, 3.882, 17.968], [3.341, 1.847, 19.456], [4.507, 10.581, 21.299], [5.983, 7.08, 22.68], [2.024, 1.834, 23.063], [4.836, 8.83, 23.112], [4.059, 5.347, 17.514], [8.647, 1.831, 21.579], [0.786, 1.65, 19.274], [1.982, 3.585, 21.103], [7.234, 7.085, 21.094], [4.381, 8.513, 17.652], [8.512, 7.463, 17.309], [2.024, 8.833, 23.06], [3.396, 8.83, 21.589], [6.05, 9.161, 18.672], [5.319, 7.177, 14.403], [4.836, 5.331, 23.112], [7.276, 8.832, 23.048], [6.193, 1.294, 16.186], [4.563, 1.926, 17.112], [1.931, 10.518, 18.823], [-0.418, 8.83, 23.108], [4.507, 3.581, 21.299], [4.655, 5.289, 15.421], [5.984, 10.58, 22.681], [8.647, 8.831, 21.578], [8.182, 3.06, 17.156], [8.55, 1.902, 19.436], [3.262, 5.032, 19.418], [4.508, 7.08, 21.297], [3.394, 5.33, 21.59], [1.982, 10.587, 21.104], [0.786, 8.853, 18.676], [0.411, 10.819, 15.122], [2.879, 1.937, 13.852], [4.575, 3.323, 19.505], [1.987, 7.444, 19.167], [2.231, 5.622, 12.128], [3.077, 3.477, 17.364], [3.678, 10.614, 17.484], [8.878, 3.862, 14.325], [7.947, 4.864, 13.392], [6.302, 10.036, 14.975], [8.552, 1.831, 12.028], [0.457, 2.18, 12.428], [5.95, 1.6, 18.885], [2.128, 2.911, 12.378], [9.149, 5.809, 12.493], [4.638, 10.728, 19.43]]}, "run_times": ["melt and quench of 2 cells with the learned potential PET-MAD, 64 runs (160 atoms): 2,052 to 5,844 s each on 4 vCPUs (AMD EPYC, Intel Xeon).", "r²SCAN relaxation, 127 runs (160 atoms): 99 to 671 s each on 16 vCPUs (AMD EPYC, Intel Xeon).", "HSE06 single point, 4 runs (160 atoms): 463 to 882 s each on 16 vCPUs (AMD EPYC, Intel Xeon)."]}